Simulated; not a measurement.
{"formula": "ScMgB4", "space_group": "P6/mmm", "property": "optical response and colour of a metal", "method": {"name": "r²SCAN", "program": "dft", "known_error": "In our tests on 21 metals, its reflectance near 633 nm missed the measured one by 4 percentage points in the median, but by 19 to 28 in copper, TiN and AuAl₂, and in an earlier test by 38 in VN."}, "notes": ["The spectrum is that of independent particles, without local fields or spin–orbit coupling. The free electrons' damping isn't calculated, but taken as 0.1 eV. The transitions between bands are smeared by 0.1 eV, and their lifetimes, which would smooth peaks and dips, are left out.", "A reflectance is a flat surface's at normal incidence, and the colour is that of its mirror reflection in daylight. They and ε are means over polarisations. The film is free-standing and has that mean ε, and the sunlight is AM1.5G. The sphere is far smaller than the wavelength, and a value for a range is a mean over photon energy. The dip is the lowest clear local minimum from 390 to 750 nm, and its place is only rough.", "The lowest plasmon is taken as the first energy at which ε₁ rises through zero with an ε₂ under 2, or under 5 if that zero is sharp. The strongest peak of energy loss can lie far higher. Over 8 eV ε₁ often grazes zero, so the plasmon can be many eV wide, and another zero could have counted. Its energy hasn't been tested against measurement."], "structure": {"cell": {"a": 3.113, "c": 7.024}, "sites": [["Sc", "1a", 0, 0, 0], ["Mg", "1b", 0, 0, 0.5], ["B", "4h", "1/3", "2/3", 0.2473]], "relaxed_in": "r²SCAN", "starting_structure": "a calculated one, made by putting other elements into a structure from the Materials Project or the Crystallography Open Database and relaxing it with the learned potential PET-OMat"}, "values": {"unscreened_plasma_energy_of_free_electrons_eV": 4.7, "least_unscreened_plasma_energy_over_polarisations_eV": 3.71, "polarisation_of_plasmon_and_onset": "across c", "lowest_plasmon_eV": 20.24, "interband_onset_eV": null, "reflectance_percent": {"450 nm": 30, "550 nm": 36, "633 nm": 36, "650 nm": 36}, "permittivity_at_633_nm": {"ε1": 4.5, "ε2": 9.7}, "dip_in_reflectance": {"wavelength_nm": 420, "reflectance_percent": 28}, "interband_ε2": {"0.5 eV": 9.4, "0.75 eV": 10, "1 eV": 8.1, "1.25 eV": 6.9, "1.5 eV": 6.4, "2 eV": 9.4, "3 eV": 6.8, "5 eV": 6.8}, "colour_CIELAB": {"L*": 66, "a*": -2, "b*": 6, "C*": 7}, "sunlight_absorbed_by_an_opaque_piece_percent": 55, "daylight_through_a_10_nm_film_percent": 44, "width_of_hyperbolic_range_eV": 0.0, "absorption_of_a_small_sphere_in_water_um2_per_um3": {"400 to 700 nm": 17, "700 to 1350 nm": 13}, "mean_interband_ε2_from_800_to_2500_nm": 8.2}, "ground_state": {"method": "r²SCAN", "program": "dft", "energy_above_hull_meV_per_atom": 6, "magnetic_order": "none"}, "notes_on_the_results": {"notes": ["The free electrons' plasma energy is 4.70 eV (5.1 across c and 3.7 along c). The plasmon is given for light polarised across c, where the crystal conducts best. That polarisation's ε₁ first rises through zero at 1.51 eV, but with an ε₂ of 6.2 that is too damped to count as a plasmon. The lowest zero that is sharp, or has little loss, is the plasmon at 20.24 eV.", "Up to 8 eV, the mean ε₂ of the transitions between bands has local peaks of 9.4 at 2.0 eV and 10 at 3.8 eV. For light polarised across c, the ε₂ of the transitions between bands is already over 1 at 0.3 eV, the lowest energy that is looked at, so no onset is given. A clear window, in which it stays under 1 just above the plasmon, is looked for only where the plasmon lies under 5 eV.", "At 633 nm, depending on the polarisation, it reflects 37% across c and 33% along c, a contrast of 5 points by the unrounded values.", "Between 0.5 and 5 eV, a small sphere of it in water absorbs with its most prominent peak at 1.40 eV, where its cross-section for each volume is 18 μm² per μm³ and ε is −2.3 + 6.6i for the polarisation that absorbs most. By 5 eV that cross-section has risen further, to 46. The sphere's plasmon needs ε₁ near −3.5 and a small ε₂.", "From 7.25 eV to 8 eV, the highest that is looked at, ε₁ is negative for one polarisation and positive for another, and that is the widest of several such stretches. But to count as hyperbolic it has to be larger in size than ε₂ in both, and no such range is 0.05 eV wide. Within that stretch it comes nearest at 7.83 eV, where ε is 3.0 + 11i across c and −2.9 + 9.8i along c."]}, "run_times": {"this_property": ["r²SCAN single point with independent-particle optics (6 atoms, 1,176 k-points, 26 empty bands): 2.2 min on 4 vCPUs (AMD EPYC)."]}}